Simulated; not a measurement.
{"formula": "Ti6In2S", "space_group": "P-62m", "property": "relaxed structure and formation energy", "method": {"name": "r²SCAN", "program": "dft", "known_error": "On alloys and other crystals with few anions or none in our tests, it missed measured formation enthalpies by 0.05 eV per atom and volumes by 1.5% on average. Its competing phases and elements may have used any of our builds. Put on one zero, their energies agreed within 0.13 meV per atom in nine of ten, but about one magnetic run in fifty ended in another state."}, "notes": ["A learned potential took the relaxation's first steps, and DFT finished it. No distortion of lower symmetry was looked for, except any that an order of spins or orbitals brings, so the crystal may be unstable against one.", "The hull is built from a list of measured and predicted phases of these elements, in the same method. Most of those were relaxed by a learned potential and then loosely by DFT, which in a few left the potential's cell as it was.", "In our tests the cohesive energies of 22 transition metals missed by 0.4 eV per atom on average, and a compound carries its elements' errors in proportion.", "The states at the Fermi level are averaged over about 0.1 eV.", "A label such as Ti1 counts that element's sites, in the structure's order.", "Our list of phases has no other structure of this formula, so none was compared."], "caution": "Some of these results are doubtful; see the notes after them.", "structure": {"cell": {"a": 7.437, "c": 3.26}, "sites": [["Ti", "3f", 0.2443, 0, 0], ["Ti", "3g", 0.64, 0, 0.5], ["In", "2c", "1/3", "2/3", 0], ["S", "1b", 0, 0, 0.5]], "relaxed_in": "r²SCAN", "before_relaxation": {"source": "a calculated one from the Alexandria database", "space_group": "P-62m", "cell": {"a": 7.444, "c": 3.28}, "sites": [["Ti", "3f", 0.2426, 0, 0], ["Ti", "3g", 0.6424, 0, 0.5], ["In", "2c", "1/3", "2/3", 0], ["S", "1b", 0, 0, 0.5]]}}, "values": {"formation_energy_eV_per_atom": -0.527, "energy_above_hull_meV_per_atom": 28, "cohesive_energy_eV_per_atom": 4.51, "band_gap_eV": 0.0, "states_at_fermi_level_per_eV_per_atom": 0.66, "unenhanced_sommerfeld_coefficient_mJ_per_K2_per_mol_of_atoms": 1.55, "density_g_per_cm3": 5.84, "volume_Å3_per_atom": 17.35, "magnetic_order": "antiferromagnetic", "kind_of_order_is_decided_in_this_method": true, "net_moment_μB_per_formula_unit": 0.0, "dimensions_of_bonding": 3, "is_polar": false, "nearest_neighbours_Å": {"Ti–S": 2.44, "Ti–In": 2.87}, "neighbours": {"Ti1": "2 S at 2.44 Å (84° apart), 2 In at 2.87 Å and 10 Ti at 2.87 to 3.36 Å", "Ti2": "1 S at 2.68 Å, 8 Ti (4 at 2.87, 2 at 3.26 and 2 at 3.36 Å) and 4 In at 2.89 Å", "In": "9 Ti (3 at 2.87 and 6 at 2.89 Å) and 2 In at 3.26 Å", "S": "9 Ti (6 at 2.44 and 3 at 2.68 Å)"}, "lowest_mixture_of_other_formulas": [{"formula": "Ti2In", "space_group": "I4/mmm", "share_of_atoms": 0.667, "formation_energy_eV_per_atom": -0.227, "structure_is_from": "OQMD"}, {"formula": "Ti2S", "space_group": "Pnnm", "share_of_atoms": 0.333, "formation_energy_eV_per_atom": -1.209, "structure_is_from": "the Materials Project"}], "energy_above_that_mixture_meV_per_atom": 28}, "notes_on_the_results": {"notes": ["The formation energy is relative to ω-Ti (lower in r²SCAN than its usual form), tetragonal In and orthorhombic S₈.", "The relaxed crystal is itself among the listed phases, one from Alexandria.", "DFT often gives a metal weak moments that the real one lacks, so this one's may not be real."]}, "run_times": {"relaxation_and_ground_state": ["The learned potential PET-MAD, first guess at the structure, which DFT may not use (9 atoms): 10 s on 4 vCPUs (AMD EPYC).", "r²SCAN single point, 11 runs (9 atoms): from 10 s (300 k-points, light settings) to 42 s (275 k-points, spin-polarised, light settings) on 4 vCPUs (AMD EPYC), summing to 4.3 min.", "r²SCAN single point, 4 runs (18 atoms, spin-polarised): from 13 s (150 k-points, light settings) to 36 s (392 k-points) on 16 vCPUs (AMD EPYC), summing to 94 s.", "r²SCAN relaxation, 2 runs (spin-polarised, 6 steps): 18 s (9 atoms, 300 k-points) and 60 s (18 atoms, 392 k-points) on 16 vCPUs (AMD EPYC).", "r²SCAN relaxation (9 atoms, 300 k-points, 7 steps): 33 s on 4 vCPUs (AMD EPYC).", "r²SCAN single point with band energies (18 atoms, 392 k-points, bands at 84 k-points, spin-polarised): 35 s on 16 vCPUs (AMD EPYC).", "Together these used 75 vCPU-minutes."]}}